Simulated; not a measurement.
{"formula": "SrAu3Al4", "space_group": "P4/mmm", "property": "relaxed structure and formation energy", "method": {"name": "r²SCAN", "program": "our DFT code", "known_error": "On alloys and other crystals with few anions or none in our tests, it missed measured formation enthalpies by 0.05 eV per atom and volumes by 1.5% on average. Its competing phases and elements may have used one too. Put on one zero, their energies agreed within 0.13 meV per atom in nine of ten, but about one magnetic run in fifty ended in another state."}, "notes": ["A learned potential took the relaxation's first steps, and DFT finished it. No distortion of lower symmetry was looked for, except any that an order of spins or orbitals brings, so the crystal may be unstable against one.", "The values with spin–orbit coupling rest on a further run, with no atom moved. All the others leave it out. In our tests on six compounds, our DFT code and VASP differed by 0.01 eV per atom on average in the coupling's effect on the formation energy.", "The hull is built from a list of measured and predicted phases of these elements, in the same method. Most of those were relaxed by a learned potential and then loosely by DFT, which in a few left the potential's cell as it was.", "In our tests the cohesive energies of 22 transition metals missed by 0.4 eV per atom on average, and a compound carries its elements' errors in proportion.", "The states at the Fermi level are averaged over about 0.1 eV.", "A label such as Au1 counts that element's sites, in the structure's order.", "The formation energy is relative to fcc Sr (ferromagnetic in r²SCAN, unlike the real metal; the moments lower that metal by about 8 meV per Sr atom), fcc Au and fcc Al.", "Our list of phases has no other structure of this formula, so none was compared."], "structure": {"cell": {"a": 4.295, "c": 8.737}, "sites": [["Sr", "1a", 0, 0, 0], ["Au", "1b", 0, 0, 0.5], ["Au", "2h", 0.5, 0.5, 0.1647], ["Al", "4i", 0, 0.5, 0.3312]], "relaxed_in": "r²SCAN", "before_relaxation": {"source": "a calculated one from the Alexandria database", "space_group": "P4/mmm", "cell": {"a": 4.321, "c": 8.845}, "sites": [["Sr", "1a", 0, 0, 0], ["Au", "1b", 0, 0, 0.5], ["Au", "2h", 0.5, 0.5, 0.1641], ["Al", "4i", 0, 0.5, 0.3301]]}}, "values": {"formation_energy_eV_per_atom": -0.62, "energy_above_hull_meV_per_atom": 0, "cohesive_energy_eV_per_atom": 3.92, "band_gap_eV": 0.0, "states_at_fermi_level_per_eV_per_atom": 0.37, "unenhanced_sommerfeld_coefficient_mJ_per_K2_per_mol_of_atoms": 0.87, "density_g_per_cm3": 8.1, "volume_Å3_per_atom": 20.14, "magnetic_order": "none", "formation_energy_with_spin_orbit_eV_per_atom": -0.657, "band_gap_with_spin_orbit_eV": 0.0, "states_at_fermi_level_with_spin_orbit_per_eV_per_atom": 0.35, "dimensions_of_bonding": 3, "is_polar": false, "nearest_neighbours_Å": {"Au–Al": 2.59, "Sr–Au": 3.36}, "neighbours": {"Sr": "8 Au at 3.36 Å and 8 Al at 3.60 Å", "Au1": "8 Al at 2.61 Å [cube]", "Au2": "4 Al at 2.59 Å, 1 Au at 2.88 Å and 4 Sr at 3.36 Å", "Al": "4 Au (2 at 2.59 and 2 at 2.61 Å), 5 Al (1 at 2.95 and 4 at 3.04 Å) and 2 Sr at 3.60 Å"}, "lowest_mixture_of_other_formulas": [{"formula": "Sr4Au9Al13", "space_group": "P-6m2", "share_of_atoms": 0.591, "formation_energy_eV_per_atom": -0.638, "structure_is_by_analogy": true}, {"formula": "AuAl2", "space_group": "Fm-3m", "share_of_atoms": 0.204, "formation_energy_eV_per_atom": -0.483, "structure_is_from": "the Materials Project"}, {"formula": "SrAu3Al2", "space_group": "Pnma", "share_of_atoms": 0.204, "formation_energy_eV_per_atom": -0.698, "structure_is_from": "the Materials Project"}], "energy_above_that_mixture_meV_per_atom": -1}, "notes_on_the_results": {"notes": ["The relaxed crystal is itself among the listed phases, one from Alexandria.", "No lower state came from starting with parallel spins."]}, "run_times": {"relaxation_and_ground_state": ["The learned potential PET-MAD, first guess at the structure, which DFT may not use (8 atoms): 10 s on 4 vCPUs (AMD EPYC).", "Our DFT code, r²SCAN single point, 5 runs (8 atoms): from 4 s (192 k-points, light settings) to 14 s (192 k-points, spin-polarised, light settings) on 4 vCPUs (Intel Xeon), summing to 43 s.", "Our DFT code, r²SCAN relaxation, 2 runs (8 atoms, 4 steps): 7 s (216 k-points) and 21 s (512 k-points) on 4 vCPUs (Intel Xeon).", "Our DFT code, r²SCAN single point with band energies (8 atoms, 294 k-points, bands at 144 k-points): 12 s on 4 vCPUs (Intel Xeon 6975P-C).", "Our DFT code, r²SCAN single point with density of states (8 atoms, 128 k-points, 1,024-point k-mesh for the density of states): 8 s on 4 vCPUs (Intel Xeon 6975P-C).", "Our DFT code, r²SCAN+SOC single point with density of states (8 atoms, 128 k-points, 1,024-point k-mesh for the density of states): 30 s on 4 vCPUs (Intel Xeon 6975P-C).", "Together these used 8.7 vCPU-minutes."]}}